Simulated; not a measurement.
{"formula": "KRh(SO4)2", "space_group": "C2/m", "property": "band gap", "method": {"name": "HSE06, without phonons or spin–orbit coupling, but for the values that name the coupling", "program": "dft", "known_error": "In our tests on 13 compounds of Ru, Rh or Os without moments, to which it gave under 2.3 eV, HSE06's gap was always wider than the measured one, by 0.35 eV on average."}, "notes": ["If this gap lies between the filled and the empty d levels of Rh, excitations within that shell can absorb light far below it.", "Coordinates of k are in the reciprocal axes of the conventional cell."], "structure": {"cell": {"a": 7.977, "b": 5.181, "c": 7.874, "beta": 96.44}, "sites": [["K", "2a", 0, 0, 0], ["Rh", "2c", 0, 0, 0.5], ["S", "4i", 0.3783, 0, 0.6963], ["O", "4i", 0.2544, 0, 0.5418], ["O", "4i", 0.3109, 0, 0.8591], ["O", "8j", 0.0107, 0.2659, 0.3111]], "relaxed_in": "r²SCAN", "starting_structure": "a calculated one, made by putting other elements into a structure from the Materials Project or the Crystallography Open Database and relaxing it with the learned potential PET-OMat"}, "values": {"band_gap_eV": 3.46, "gap_type": "direct", "valence_top_at": "zone-boundary point k = (0.5, 0.5, −0.5)", "conduction_bottom_at": "zone-boundary point k = (0.5, 0.5, −0.5)", "least_direct_gap_eV": 3.46, "band_gap_with_spin_orbit_eV": 3.46}, "ground_state": {"method": "r²SCAN", "program": "dft", "energy_above_hull_meV_per_atom": 0, "band_gap_eV": 1.85, "magnetic_order": "none"}, "notes_on_the_results": {"notes": ["The conduction bands are as low at the zone-boundary point k = (0.5, 0.5, 0), to within 0.01 eV.", "Spin–orbit coupling doesn't change the gap in r²SCAN on this structure, and so is taken not to change HSE06's."]}, "run_times": {"this_property": ["HSE06 single point with band energies (12 atoms, 64 k-points, bands at 6 k-points): 11 s on 16 vCPUs (AMD EPYC).", "r²SCAN+SOC single point with band energies (12 atoms, 64 k-points, with a search for the band edges over many further k-points): 8 s on 16 vCPUs (AMD EPYC).", "Together these used 5.1 vCPU-minutes.", "Of these, the runs added for a study of the band edges with spin–orbit coupling (methods run: r²SCAN+SOC) used 2.1 vCPU-minutes.", "A calculation may also rest on runs that weren't added for it."]}}